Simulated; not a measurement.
{"series": "Responses to fields and strains: HfO2 with 4 Al on cation sites and 2 anion vacancies, in a cell of 32 formula units, as a (001) film", "what_changes": "the strain", "about": "These values are gathered from the members' own records, and the series may have further members that aren't given here. A pair of members is compared in the methods that have both. The methods disagree on it if two put it in opposite orders, each by more than any stated margin, and it's otherwise too close to tell if one is within that margin. Signs are counted likewise. A percentage is null where the mean size is within the margin. Agreement between methods doesn't show that they're right.", "quantities": [{"quantity": "the polar phase's static permittivity normal to the film", "methods_and_checks": ["DFT, for one domain at 0 K, from structures that the learned potential PET-MAD proposed. Each functional has its own relaxations. Against measurements, the static permittivity of stress-free cells in r²SCAN+rVV10 had errors of −31 to +145% (8 values) in HfO2 and its alloys and −11 to +27% (6 values) in ZrO2 and its alloys."], "members": [{"member": "-2%", "note": "Its own record lists a doubt. Of two searches for the stress-free polar phase, before any neutral vacancy was added, the less distorted cell was kept, which lay 17% of the way to another phase or variant. The other, at 26%, was 27 meV per formula unit lower in r²SCAN+rVV10.", "r²SCAN+rVV10": 24.7, "r²SCAN": 26.0, "PBEsol": 26.1, "LDA": 25.8}, {"member": "0%", "note": "Its own record lists a doubt. Of two searches for the stress-free polar phase, before any neutral vacancy was added, the less distorted cell was kept, which lay 17% of the way to another phase or variant. The other, at 26%, was 27 meV per formula unit lower in r²SCAN+rVV10.", "r²SCAN+rVV10": 27.7, "r²SCAN": 29.0, "PBEsol": 28.8, "LDA": 25.3}, {"member": "2%", "note": "Its own record lists a doubt. Of two searches for the stress-free polar phase, before any neutral vacancy was added, the less distorted cell was kept, which lay 17% of the way to another phase or variant. The other, at 26%, was 27 meV per formula unit lower in r²SCAN+rVV10.", "r²SCAN+rVV10": 28.0, "PBEsol": 29.3, "LDA": 26.1}], "agreement": {"margin": 0.3, "all methods": {"on_each_member's_sign": {"agree": 3, "disagree": 0}, "on_each_pair's_order": {"agree": 0, "disagree": 1, "too_close_to_tell": 2}}, "PBEsol against r²SCAN+rVV10": {"on_each_member's_sign": {"agree": 3, "disagree": 0}, "on_each_pair's_order": {"agree": 2, "disagree": 0, "too_close_to_tell": 1}, "mean_difference": 1.27, "mean_absolute_difference_as_percent_of_the_mean_size": 4.7, "mean_absolute_difference_in_changes_between_members_as_percent_of_their_mean_size": 9.1}, "LDA against r²SCAN+rVV10": {"on_each_member's_sign": {"agree": 3, "disagree": 0}, "on_each_pair's_order": {"agree": 0, "disagree": 1, "too_close_to_tell": 2}, "mean_difference": -1.07, "mean_absolute_difference_as_percent_of_the_mean_size": 6.7, "mean_absolute_difference_in_changes_between_members_as_percent_of_their_mean_size": 106.1}, "r²SCAN against r²SCAN+rVV10": {"on_each_member's_sign": {"agree": 2, "disagree": 0}, "on_each_pair's_order": {"agree": 1, "disagree": 0}, "mean_difference": 1.3, "mean_absolute_difference_as_percent_of_the_mean_size": 5.0, "mean_absolute_difference_in_changes_between_members_as_percent_of_their_mean_size": 0.0}}}, {"quantity": "the polar phase's e33, in C/m²", "methods_and_checks": ["DFT, for one domain at 0 K, from structures that the learned potential PET-MAD proposed. Each functional has its own relaxations. Signs are for an axis along the polarisation, as counted from the fluorite structure. This quantity wasn't checked against measurements in HfO2 or ZrO2."], "members": [{"member": "-2%", "note": "Its own record lists a doubt. Of two searches for the stress-free polar phase, before any neutral vacancy was added, the less distorted cell was kept, which lay 17% of the way to another phase or variant. The other, at 26%, was 27 meV per formula unit lower in r²SCAN+rVV10.", "r²SCAN": -1.62, "PBEsol": -1.71, "LDA": -1.94}, {"member": "0%", "note": "Its own record lists a doubt. Of two searches for the stress-free polar phase, before any neutral vacancy was added, the less distorted cell was kept, which lay 17% of the way to another phase or variant. The other, at 26%, was 27 meV per formula unit lower in r²SCAN+rVV10.", "r²SCAN": -2.39, "PBEsol": -2.34, "LDA": -2.0}, {"member": "2%", "note": "Its own record lists a doubt. Of two searches for the stress-free polar phase, before any neutral vacancy was added, the less distorted cell was kept, which lay 17% of the way to another phase or variant. The other, at 26%, was 27 meV per formula unit lower in r²SCAN+rVV10.", "PBEsol": -2.6, "LDA": -2.28}]}, {"quantity": "the polar phase's d33 with its plane clamped, in pm/V", "methods_and_checks": ["DFT, for one domain at 0 K, from structures that the learned potential PET-MAD proposed. Each functional has its own relaxations. Signs are for an axis along the polarisation, as counted from the fluorite structure. This quantity wasn't checked against measurements in HfO2 or ZrO2."], "members": [{"member": "-2%", "note": "Its own record lists a doubt. Of two searches for the stress-free polar phase, before any neutral vacancy was added, the less distorted cell was kept, which lay 17% of the way to another phase or variant. The other, at 26%, was 27 meV per formula unit lower in r²SCAN+rVV10.", "r²SCAN": -4.21, "PBEsol": -4.69, "LDA": -5.04}, {"member": "0%", "note": "Its own record lists a doubt. Of two searches for the stress-free polar phase, before any neutral vacancy was added, the less distorted cell was kept, which lay 17% of the way to another phase or variant. The other, at 26%, was 27 meV per formula unit lower in r²SCAN+rVV10. The polar phase's softest strain has a modulus of 47 GPa in r²SCAN+rVV10, 33 GPa in r²SCAN, 44 GPa in PBEsol and 56 GPa in LDA, so the constants d that involve it are uncertain.", "r²SCAN": -7.25, "PBEsol": -7.05, "LDA": -5.47}, {"member": "2%", "note": "Its own record lists a doubt. Of two searches for the stress-free polar phase, before any neutral vacancy was added, the less distorted cell was kept, which lay 17% of the way to another phase or variant. The other, at 26%, was 27 meV per formula unit lower in r²SCAN+rVV10. The polar phase's softest strain has a modulus of 16 GPa in r²SCAN+rVV10, 12 GPa in PBEsol and 34 GPa in LDA, so the constants d that involve it are uncertain.", "PBEsol": -10.03, "LDA": -7.02}]}, {"quantity": "the monoclinic phase's static permittivity normal to the film, with its long axis (when stress-free) along the film's normal and its twofold axis in the film's plane", "methods_and_checks": ["DFT, for one domain at 0 K, from structures that the learned potential PET-MAD proposed. Each functional has its own relaxations. Against measurements, the static permittivity of stress-free cells in r²SCAN+rVV10 had errors of −31 to +145% (8 values) in HfO2 and its alloys and −11 to +27% (6 values) in ZrO2 and its alloys."], "members": [{"member": "-2%", "r²SCAN+rVV10": 14.4, "r²SCAN": 14.6, "PBEsol": 14.9, "LDA": 14.3}, {"member": "0%", "r²SCAN+rVV10": 14.5, "r²SCAN": 14.9, "PBEsol": 15.1, "LDA": 14.4}], "agreement": {"margin": 0.2, "all methods": {"on_each_member's_sign": {"agree": 2, "disagree": 0}, "on_each_pair's_order": {"agree": 0, "disagree": 0, "too_close_to_tell": 1}}, "r²SCAN against r²SCAN+rVV10": {"on_each_member's_sign": {"agree": 2, "disagree": 0}, "on_each_pair's_order": {"agree": 0, "disagree": 0, "too_close_to_tell": 1}, "mean_difference": 0.3, "mean_absolute_difference_as_percent_of_the_mean_size": 2.1, "mean_absolute_difference_in_changes_between_members_as_percent_of_their_mean_size": null}, "PBEsol against r²SCAN+rVV10": {"on_each_member's_sign": {"agree": 2, "disagree": 0}, "on_each_pair's_order": {"agree": 0, "disagree": 0, "too_close_to_tell": 1}, "mean_difference": 0.55, "mean_absolute_difference_as_percent_of_the_mean_size": 3.8, "mean_absolute_difference_in_changes_between_members_as_percent_of_their_mean_size": null}, "LDA against r²SCAN+rVV10": {"on_each_member's_sign": {"agree": 2, "disagree": 0}, "on_each_pair's_order": {"agree": 0, "disagree": 0, "too_close_to_tell": 1}, "mean_difference": -0.1, "mean_absolute_difference_as_percent_of_the_mean_size": 0.7, "mean_absolute_difference_in_changes_between_members_as_percent_of_their_mean_size": null}}}, {"quantity": "the tetragonal phase's static permittivity normal to the film, with its fourfold axis in the film's plane", "methods_and_checks": ["DFT, for one domain at 0 K, from structures that the learned potential PET-MAD proposed. Each functional has its own relaxations. Against measurements, the static permittivity of stress-free cells in r²SCAN+rVV10 had errors of −31 to +145% (8 values) in HfO2 and its alloys and −11 to +27% (6 values) in ZrO2 and its alloys."], "members": [{"member": "0%", "note": "In every method the tetragonal cell has distorted with the cell's own period, and only 38% of the Hf and Zr that could have eight bonds keep them. That can halve its permittivity.", "r²SCAN+rVV10": 25.3, "r²SCAN": 52.5, "PBEsol": 26.5, "LDA": 24.7}, {"member": "2%", "note": "In every method the tetragonal cell has distorted with the cell's own period, and only 29 to 33% of the Hf and Zr that could have eight bonds keep them. That can halve its permittivity.", "r²SCAN+rVV10": 26.6, "r²SCAN": 28.4, "PBEsol": 29.0, "LDA": 28.8}], "agreement": {"margin": 0.3, "all methods": {"on_each_member's_sign": {"agree": 2, "disagree": 0}, "on_each_pair's_order": {"agree": 0, "disagree": 1}}, "r²SCAN against r²SCAN+rVV10": {"on_each_member's_sign": {"agree": 2, "disagree": 0}, "on_each_pair's_order": {"agree": 0, "disagree": 1}, "mean_difference": 14.5, "mean_absolute_difference_as_percent_of_the_mean_size": 55.9, "mean_absolute_difference_in_changes_between_members_as_percent_of_their_mean_size": 1953.8}, "PBEsol against r²SCAN+rVV10": {"on_each_member's_sign": {"agree": 2, "disagree": 0}, "on_each_pair's_order": {"agree": 1, "disagree": 0}, "mean_difference": 1.8, "mean_absolute_difference_as_percent_of_the_mean_size": 6.9, "mean_absolute_difference_in_changes_between_members_as_percent_of_their_mean_size": 92.3}, "LDA against r²SCAN+rVV10": {"on_each_member's_sign": {"agree": 2, "disagree": 0}, "on_each_pair's_order": {"agree": 1, "disagree": 0}, "mean_difference": 0.8, "mean_absolute_difference_as_percent_of_the_mean_size": 5.4, "mean_absolute_difference_in_changes_between_members_as_percent_of_their_mean_size": 215.4}}}]}